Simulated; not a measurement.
{"material": "amorphous Hf₀.₅Sc₀.₅O₁.₂₇N₀.₃₂ on GaN", "family": "amorphous insulators on GaN and silicon carbide", "design": {"channel": "GaN", "host": "Sc", "guest": "Hf", "share": 0.5, "nitrogen": 0.2}, "what": "one cell of amorphous Hf₀.₅Sc₀.₅O₁.₂₇N₀.₃₂", "formula": "Hf20Sc20N12O52", "method": "Quenched from the melt with the learned potential PET-MAD, which also gave the vibrations, and relaxed with its cell in r²SCAN (our DFT code). The gap with vibrations is from one snapshot, so its difference from the gap at rest is noisy. A gap is at Γ. It passes over one filled level for every 20 anions, and up to as many empty ones that are spread over fewer than ten atoms. The optical permittivity is from r²SCAN in VASP.", "check_against_measurements": {"summary": "Barriers for holes were compared with 18 photoemission values from three groups, mostly of simple oxides on GaN. A change of insulator within one group's values was 0.63 eV off, against 1.03 eV for predicting no change, but among the metal oxides alone it was hardly better than predicting no change. Barriers for electrons failed the same check (1.6 eV off, no better than no change), and oxynitrides, the interface's own dipole and the other properties are unchecked.", "properties": {"barrier for holes": {"bar": "missed, with an error in a change of 0.63 eV, where 0.5 was allowed and predicting no change gives 1.03", "least_change_taken_as_resolved": "0.65 eV"}}, "failed": {"barrier for electrons": "an error in a change of 1.63 eV, against a bar of 0.50 and 1.60 for predicting no change"}}, "known_limit": "Against 12 measured cases on GaN and SiC, ten of this method's conduction edges were within about 0.8 eV, as often high as low. MgO's was about 3 eV too low, and that of an oxide of Al and Ti 1.5 eV too high. So a change in the barrier for electrons between insulators was no better than predicting none.", "caveats": ["By our own rule, a cell is partly crystallised if its cations' strongest Bragg peak is over half a perfect crystal's. Glassy ones have 0.15 to 0.4 of it, and some lie between.", "The hybrid's gaps of these glasses can miss those of real films by about 2 eV either way. Silica's is 9.9 eV against a measured 8.9 (Afanas'ev and Stesmans, 2000), and MgO's barriers on GaN are 2.3 eV for holes and 0.1 for electrons, against a measured 1.2 and 2.8 (Supardan and colleagues, 2019)."], "quench_ps": 14.1, "partly_crystallised": false, "density_g_cm3": 6.71, "optical_permittivity_zz": 4.649, "gap_ev": {"r2scan": 3.385, "hse06": 4.29, "dielectric_dependent_pbe0": 4.742, "dielectric_dependent_pbe0_with_vibrations": 4.615}, "cations": {"Hf": {"anions_around": 5.85, "median_bond_angstrom": 2.112}, "Sc": {"anions_around": 5.9, "median_bond_angstrom": 2.142}}, "largest_force_left_ev_angstrom": 0.03, "structure_from_learned_potential": {"lattice_angstrom": [[11.038, 0.0, 0.0], [0.0, 11.038, 0.0], [0.0, 0.0, 11.038]], "sites_fractional": [["O", 0.2184, 0.3329, 0.069], ["O", 0.2437, 0.2284, 0.8306], ["Hf", 0.6744, 0.2893, 0.7852], ["O", 0.5193, 0.1071, 0.1771], ["Hf", 0.9555, 0.9423, 0.7047], ["Sc", 0.2396, 0.5128, 0.1515], ["O", 0.9907, 0.7497, 0.7312], ["O", 0.0901, 0.4717, 0.8256], ["Sc", 0.8957, 0.4378, 0.9708], ["O", 0.8884, 0.6679, 0.3787], ["O", 0.6961, 0.3392, 0.6176], ["Sc", 0.7135, 0.7251, 0.0146], ["Sc", 0.7292, 0.9537, 0.5004], ["O", 0.8581, 0.6084, 0.9093], ["O", 0.1439, 0.749, 0.5098], ["Hf", 0.9906, 0.6625, 0.2115], ["Hf", 0.9514, 0.6883, 0.5624], ["N", 0.0828, 0.0336, 0.5483], ["Sc", 0.1769, 0.4552, 0.6494], ["O", 0.8222, 0.0376, 0.0979], ["Hf", 0.7213, 0.4279, 0.2079], ["Sc", 0.7102, 0.0858, 0.2321], ["Hf", 0.7121, 0.6211, 0.4307], ["Hf", 0.4663, 0.4779, 0.3329], ["O", 0.3039, 0.0001, 0.984], ["Sc", 0.2098, 0.9546, 0.1425], ["O", 0.7446, 0.1491, 0.878], ["O", 0.8369, 0.04, 0.3695], ["Sc", 0.697, 0.6109, 0.7836], ["O", 0.5283, 0.362, 0.4603], ["O", 0.967, 0.2781, 0.0301], ["Sc", 0.1024, 0.2182, 0.1483], ["O", 0.86, 0.7513, 0.1169], ["Hf", 0.4136, 0.0418, 0.3171], ["O", 0.5846, 0.9295, 0.6418], ["O", 0.3873, 0.9213, 0.4797], ["Sc", 0.5396, 0.4431, 0.9934], ["Hf", 0.3874, 0.2541, 0.1403], ["O", 0.0738, 0.8291, 0.2065], ["O", 0.6978, 0.7911, 0.8418], ["O", 0.0791, 0.5838, 0.0598], ["Hf", 0.2282, 0.9001, 0.5784], ["Hf", 0.9751, 0.1355, 0.4376], ["N", 0.2701, 0.124, 0.2238], ["Hf", 0.688, 0.9697, 0.8074], ["O", 0.5219, 0.6036, 0.4853], ["N", 0.5438, 0.0157, 0.9048], ["Hf", 0.1553, 0.1412, 0.6998], ["N", 0.5961, 0.0864, 0.4283], ["O", 0.9984, 0.1257, 0.7873], ["N", 0.383, 0.8898, 0.2176], ["N", 0.2986, 0.471, 0.4991], ["Sc", 0.4046, 0.6333, 0.8531], ["Sc", 0.6861, 0.268, 0.4505], ["O", 0.8939, 0.4856, 0.1881], ["O", 0.8891, 0.274, 0.5067], ["N", 0.7879, 0.6006, 0.61], ["O", 0.5903, 0.6116, 0.9538], ["O", 0.0604, 0.0557, 0.0716], ["Sc", 0.9685, 0.4253, 0.3639], ["O", 0.7377, 0.256, 0.2683], ["O", 0.7232, 0.4007, 0.0245], ["O", 0.3413, 0.801, 0.6837], ["Sc", 0.406, 0.1298, 0.8544], ["Hf", 0.4795, 0.0789, 0.5777], ["N", 0.0673, 0.2608, 0.3314], ["O", 0.2236, 0.6715, 0.8376], ["O", 0.6032, 0.8226, 0.1283], ["O", 0.5342, 0.3781, 0.1764], ["O", 0.0192, 0.5061, 0.5491], ["Sc", 0.4939, 0.7753, 0.5895], ["O", 0.3526, 0.1598, 0.4631], ["Hf", 0.2434, 0.2944, 0.411], ["Hf", 0.2302, 0.6163, 0.4095], ["O", 0.444, 0.277, 0.9642], ["Hf", 0.907, 0.1271, 0.9505], ["N", 0.6225, 0.5868, 0.2598], ["Hf", 0.0517, 0.6563, 0.8867], ["O", 0.5294, 0.1885, 0.7143], ["O", 0.338, 0.4675, 0.7456], ["O", 0.3254, 0.054, 0.6862], ["Sc", 0.2522, 0.3937, 0.8978], ["O", 0.6258, 0.8007, 0.4164], ["O", 0.7749, 0.4465, 0.3991], ["Sc", 0.9554, 0.8981, 0.0711], ["O", 0.4038, 0.7861, 0.9481], ["O", 0.1412, 0.9385, 0.7447], ["O", 0.7938, 0.0333, 0.6593], ["N", 0.1097, 0.5419, 0.3019], ["Sc", 0.861, 0.4202, 0.624], ["O", 0.8385, 0.3789, 0.7996], ["N", 0.36, 0.6317, 0.2796], ["Hf", 0.4701, 0.9234, 0.0407], ["O", 0.3609, 0.5147, 0.9989], ["O", 0.8813, 0.8543, 0.552], ["Hf", 0.5106, 0.7505, 0.2709], ["O", 0.1534, 0.2866, 0.5887], ["O", 0.5269, 0.6403, 0.7088], ["N", 0.3232, 0.3766, 0.2672], ["Sc", 0.4771, 0.4707, 0.6183], ["O", 0.8793, 0.9443, 0.8799], ["O", 0.0923, 0.8218, 0.965], ["Sc", 0.2482, 0.8521, 0.8663], ["O", 0.5773, 0.4368, 0.8065]]}, "structure_after_r2scan": {"lattice_angstrom": [[10.863, 0.146, 0.01], [0.146, 11.219, -0.119], [0.01, -0.119, 11.108]], "sites_fractional": [["O", 0.2102, 0.3405, 0.0788], ["O", 0.2335, 0.2162, 0.8427], ["Hf", 0.6778, 0.2783, 0.7648], ["O", 0.522, 0.1221, 0.1949], ["Hf", 0.9527, 0.9445, 0.7122], ["Sc", 0.2412, 0.5162, 0.1552], ["O", 0.9849, 0.7515, 0.739], ["O", 0.0849, 0.4674, 0.8459], ["Sc", 0.9086, 0.428, 0.9353], ["O", 0.8926, 0.6757, 0.3832], ["O", 0.6679, 0.3678, 0.6087], ["Sc", 0.7159, 0.6982, 0.0216], ["Sc", 0.7347, 0.9543, 0.5018], ["O", 0.8603, 0.6039, 0.9057], ["O", 0.1403, 0.7568, 0.5092], ["Hf", 0.9956, 0.677, 0.2164], ["Hf", 0.9538, 0.6942, 0.5689], ["N", 0.0833, 0.045, 0.5437], ["Sc", 0.1767, 0.4623, 0.6625], ["O", 0.8162, 0.0401, 0.099], ["Hf", 0.7381, 0.4269, 0.2067], ["Sc", 0.7114, 0.0908, 0.2394], ["Hf", 0.7167, 0.625, 0.4275], ["Hf", 0.4753, 0.4792, 0.3266], ["O", 0.3022, 0.9853, 0.9693], ["Sc", 0.2068, 0.9566, 0.1268], ["O", 0.739, 0.1553, 0.8813], ["O", 0.8429, 0.0383, 0.3692], ["Sc", 0.7003, 0.6238, 0.7809], ["O", 0.5167, 0.3564, 0.449], ["O", 0.9612, 0.2794, 0.028], ["Sc", 0.0999, 0.223, 0.1532], ["O", 0.8635, 0.7532, 0.1123], ["Hf", 0.4072, 0.0434, 0.3101], ["O", 0.5835, 0.9207, 0.6418], ["O", 0.3847, 0.9241, 0.4686], ["Sc", 0.5496, 0.4324, 0.9947], ["Hf", 0.3906, 0.2565, 0.1461], ["O", 0.0716, 0.8405, 0.2028], ["O", 0.692, 0.7901, 0.8553], ["O", 0.0913, 0.6033, 0.0684], ["Hf", 0.2243, 0.9093, 0.5672], ["Hf", 0.9725, 0.1443, 0.4371], ["N", 0.2675, 0.1241, 0.2113], ["Hf", 0.6839, 0.9664, 0.8119], ["O", 0.5293, 0.5955, 0.4847], ["N", 0.5423, 0.0145, 0.914], ["Hf", 0.1494, 0.1457, 0.7001], ["N", 0.6016, 0.0867, 0.4335], ["O", 0.993, 0.1211, 0.7916], ["N", 0.3862, 0.892, 0.2061], ["N", 0.2961, 0.4778, 0.5104], ["Sc", 0.4036, 0.6107, 0.8544], ["Sc", 0.6798, 0.2667, 0.4511], ["O", 0.906, 0.4971, 0.2017], ["O", 0.8661, 0.2551, 0.5283], ["N", 0.7838, 0.6145, 0.6083], ["O", 0.5883, 0.5982, 0.9431], ["O", 0.0545, 0.0594, 0.0726], ["Sc", 0.9819, 0.4479, 0.362], ["O", 0.7468, 0.2583, 0.2747], ["O", 0.7382, 0.4171, 0.0282], ["O", 0.3393, 0.8036, 0.6689], ["Sc", 0.4022, 0.1228, 0.8559], ["Hf", 0.4778, 0.069, 0.5738], ["N", 0.0686, 0.2746, 0.3415], ["O", 0.2181, 0.6622, 0.8193], ["O", 0.6005, 0.8045, 0.1197], ["O", 0.5433, 0.3761, 0.1748], ["O", 0.0165, 0.5108, 0.5551], ["Sc", 0.4979, 0.766, 0.5915], ["O", 0.3499, 0.16, 0.4594], ["Hf", 0.2489, 0.3058, 0.4216], ["Hf", 0.2389, 0.6239, 0.4188], ["O", 0.43, 0.2727, 0.9691], ["Hf", 0.9026, 0.128, 0.9553], ["N", 0.6329, 0.5845, 0.2556], ["Hf", 0.0521, 0.659, 0.8951], ["O", 0.5331, 0.1724, 0.7118], ["O", 0.3392, 0.4533, 0.7527], ["O", 0.321, 0.0557, 0.6821], ["Sc", 0.2593, 0.3782, 0.9073], ["O", 0.6244, 0.7983, 0.4155], ["O", 0.7879, 0.4496, 0.4094], ["Sc", 0.9484, 0.9019, 0.0698], ["O", 0.4028, 0.7734, 0.9283], ["O", 0.1393, 0.9383, 0.7354], ["O", 0.7856, 0.0336, 0.6655], ["N", 0.1191, 0.5592, 0.3074], ["Sc", 0.8474, 0.4288, 0.6037], ["O", 0.8391, 0.3754, 0.7777], ["N", 0.3668, 0.6345, 0.2839], ["Hf", 0.4685, 0.9016, 0.0265], ["O", 0.3632, 0.5088, 0.0033], ["O", 0.8891, 0.8608, 0.5562], ["Hf", 0.5108, 0.7524, 0.2686], ["O", 0.157, 0.2946, 0.602], ["O", 0.524, 0.6277, 0.7092], ["N", 0.3257, 0.3798, 0.273], ["Sc", 0.4827, 0.4629, 0.6135], ["O", 0.8728, 0.9457, 0.8825], ["O", 0.0951, 0.8253, 0.9606], ["Sc", 0.2472, 0.8427, 0.8479], ["O", 0.5708, 0.4057, 0.8173]]}, "run_times": ["r²SCAN and HSE06 on the channel's crystal in our DFT code (4 atoms): 11 s on 16 vCPUs (Intel Xeon).", "melt, quench and vibrations of the glass with PET-MAD, 6 runs (104 atoms): 1,824 to 4,767 s each on 4 vCPUs (AMD EPYC).", "r²SCAN relaxation of the glass in our DFT code, 6 runs (104 atoms): 201 to 849 s each on 16 vCPUs (AMD EPYC, Intel Xeon).", "levels of the glass in our DFT code, once with HSE06 and twice with dielectric-dependent PBE0, 6 runs (104 atoms): 426 to 971 s each on 16 vCPUs (AMD EPYC, Intel Xeon).", "melt and quench of the insulator on the channel with PET-MAD, 10 runs (285 atoms): 771 to 1,840 s each on 16 vCPUs (AMD EPYC, Intel Xeon).", "r²SCAN relaxation of the stack in our DFT code, 10 runs (375 atoms): 482 to 1,210 s each on 16 vCPUs (AMD EPYC, Intel Xeon)."]}